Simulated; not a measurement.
{"formula": "Cs3Tl2Cl9", "space_group": "R-3c", "property": "effective masses", "method": {"name": "r²SCAN+rVV10 without spin–orbit coupling or phonons, as the bare bands' conductivity masses, averaged over each edge's carriers at 300 K", "program": "The DFT code and BoltzTraP2 26.3.1", "known_error": "In our tests against HSE06 with spin–orbit coupling, r²SCAN's mean masses were 8% off for the electrons of 12 semiconductors and 13% off for the holes of nine, which were mostly too light."}, "notes": ["A carrier's mass is the harmonic mean over directions.", "The distance to the next band is the least at one k-point, among the states within 0.1 eV of the edge.", "Coordinates of k are in the reciprocal axes of the conventional cell.", "The remaining notes are on the crystal's structure and ground state.", "The gap of a halide in r²SCAN+rVV10 is typically 25 to 35% too narrow, by our tests."], "values": {"electron_mass_mₑ": 0.64, "electron_masses_by_direction_mₑ": {"in the ab plane": 0.49, "along c": 1.7}, "electron_density_of_states_mass_mₑ": 0.67, "effective_density_of_conduction_states_at_300_K_per_cm3": 1.4e+19, "conduction_bottom_at": "Γ", "distance_to_the_next_conduction_band_eV": 0.24, "hole_mass_mₑ": 2.2, "hole_masses_by_direction_mₑ": {"in the ab plane": 1.8, "along c": 4.1}, "hole_density_of_states_mass_mₑ": 7.1, "effective_density_of_valence_states_at_300_K_per_cm3": 4.8e+20, "valence_top_at": "zone-boundary point k = (0, 0.5, 1)", "distance_to_the_next_valence_band_eV": 0.0}, "structure": {"cell": {"a": 12.75, "c": 18.102}, "sites": [["Cs", "18e", 0.3384, 0, 0.25], ["Tl", "12c", 0, 0, 0.1474], ["Cl", "18e", 0.8422, 0, 0.25], ["Cl", "36f", 0.0036, 0.1783, 0.4134]], "relaxed_in": "r²SCAN+rVV10", "starting_structure": "a measured one from the Crystallography Open Database"}, "ground_state": {"method": "r²SCAN+rVV10", "program": "dft", "energy_above_hull_meV_per_atom": 0, "magnetic_order": "none"}, "run_times": {"this_property": ["r²SCAN+rVV10 single point with band energies, 6 runs (28 atoms, 3×3×3 k-mesh): from 15 s (bands at 14 k-points) to 1.7 min (bands at 320 k-points) on 16 vCPUs (AMD EPYC), summing to 5.4 min.", "BoltzTraP2, band interpolation and Boltzmann transport (28 atoms, 21 bands, 352 irreducible k-points): 10 s on 4 vCPUs (AMD EPYC).", "Together these used 87 vCPU-minutes."]}}